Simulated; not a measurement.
{"material": "amorphous In₇₄Si₂₆ oxide", "family": "amorphous oxide semiconductors", "design": {"base": "In", "second": "Si", "second_percent": 26, "third": null, "third_percent": 0, "fourth": null, "fourth_percent": 0}, "nominal_atomic_percent": {"In": 28.14, "O": 61.98, "Si": 9.89}, "method": "One cell of this glass, which learned potentials quenched from the melt and DFT then relaxed. One cell's values scatter about the glass's. Springs kept the hot anions from pairing. So fast a quench leaves more disorder than a real glass has, and the composition may really crystallise or unmix. VASP then calculated the cells in r²SCAN+rVV10 at one k-point, without spin. A cell counts as relaxed if no force is over 0.15 eV/Å. A learned potential proposes how the ions follow a strain or a field, and directions in which it slides are pinned. That can leave one cell's modulus a fifth too high. The moduli are Voigt's averages, an upper bound. Neighbours are counted within 1.32 times the cation's usual distance to its three nearest anions, and their means are over the cations. The mean bond length averages each kind of bond's median. The formation energy is from the elements' crystals and molecules, whose runs had their own cutoff and k-meshes, with no correction. The electrons' responses are plain r²SCAN's. ε∞ is from our DFT code, by perturbation theory on a 3×3×3 mesh, with the cells as VASP had relaxed them. The ions' part of κ is VASP's, with Born charges from a finite field at one k-point. The spectrum is VASP's, of independent electrons on a 3×3×3 mesh, with the empty bands raised by HSE06's shift. Tauc's line is fitted where α is 30,000 to 200,000 per cm, and no gap is given where it ends well below the cells' lowest transitions. The index is at 633 nm, from our DFT code's ε∞, with that spectrum's dispersion.", "check_against_measurements": {"summary": "Against measurements on dense films and bulk glasses of oxides and oxynitrides, this method's mean error, and its root-mean-square error in a change, were: density 1% low and 5% (45 cases); Young's modulus 18% low and 21% (29 cases); index 1% high and 3% (34 cases); dielectric constant κ 3% low and 37% (76 cases); Tauc gap 13% low and 23% (31 cases, and 1 with no value). Over amorphous materials of all sorts, they were 1% high and 2% for 50 bond lengths, and 1% high and 13% for 53 coordination numbers. No formation energy or thermal conductivity was compared. Those cases had ε∞ from VASP's finite field at one k-point, so the index and κ with our DFT code's ε∞ haven't been compared with measurements.", "properties": {"density": {"bar": "met", "least_change_taken_as_resolved": "12%"}, "Young's modulus": {"bar": "missed, with an error in a change of 21% (23% among films), against a bar of 11% and 64% for predicting no change", "least_change_taken_as_resolved": "26%"}, "refractive index": {"bar": "missed, with an error in a change of 4.1% among films, against a bar of 3.5% and 19% for predicting no change", "least_change_taken_as_resolved": "7%"}, "dielectric constant κ": {"bar": "missed, with an error in a change of 37% (45% among films), against a bar of 15% and 90% for predicting no change", "least_change_taken_as_resolved": "57%"}, "mean bond length": {"bar": "missed, with an error in a change of 2.7% among films, against a bar of 2% and 22% for predicting no change", "least_change_taken_as_resolved": "4%"}, "mean coordination number": {"bar": "missed, with an error in a change of 13% (15% among films), against a bar of 10% and 69% for predicting no change", "least_change_taken_as_resolved": "17%"}}}, "atoms_in_the_cell": {"In": 28, "O": 62, "Si": 10}, "density_g_per_cm3": 5.701, "youngs_modulus_gpa": 102.098, "mean_coordination": 5.132, "mean_bond_length_angstrom": 2.042, "formation_energy_ev_per_atom": -2.137, "static_dielectric_constant": 12.873, "refractive_index": 1.966, "bulk_modulus_gpa": 103.156, "shear_modulus_gpa": 38.238, "electronic_dielectric_constant": 3.723, "hse06_gap_between_levels_at_gamma_ev": 2.829, "failures": [], "structure_from_the_learned_potential": {"cubic_cell_side_angstrom": 10.957, "positions_angstrom": {"In": [[2.96, 6.046, 9.808], [3.709, 8.592, 4.253], [5.177, 8.027, 7.855], [1.952, 8.877, 7.802], [7.163, 9.569, 2.788], [9.643, 3.353, 9.646], [9.874, 1.107, 1.852], [3.119, 4.766, 6.693], [6.028, 4.551, 0.889], [6.258, 5.697, 5.577], [1.498, 1.068, 10.085], [6.567, 2.849, 3.545], [4.068, 0.853, 7.286], [9.147, 8.296, 5.989], [2.149, 9.975, 1.451], [8.225, 7.271, 0.64], [7.771, 5.682, 8.609], [0.985, 6.844, 4.871], [4.838, 10.249, 10.316], [7.058, 2.328, 7.12], [3.917, 2.202, 1.658], [0.797, 6.504, 1.632], [0.98, 10.554, 4.864], [0.002, 8.453, 10.346], [3.469, 5.438, 3.35], [10.085, 0.324, 7.811], [8.88, 5.296, 3.878], [0.712, 3.536, 4.042]], "O": [[7.944, 6.711, 5.044], [9.741, 3.736, 5.019], [4.652, 6.278, 0.395], [3.84, 4.483, 8.679], [2.244, 7.149, 3.239], [8.241, 10.558, 8.295], [10.785, 5.667, 3.342], [4.803, 1.646, 3.726], [0.402, 8.666, 1.737], [3.03, 1.911, 8.902], [10.915, 2.916, 2.165], [7.862, 3.555, 8.599], [8.499, 1.807, 3.742], [6.062, 6.132, 7.605], [8.817, 8.396, 2.412], [8.232, 7.922, 7.887], [0.486, 0.17, 0.73], [10.496, 6.514, 6.325], [10.134, 6.735, 0.346], [3.992, 8.858, 0.794], [6.324, 8.909, 9.343], [7.904, 0.12, 1.61], [9.817, 5.342, 8.597], [8.818, 8.893, 10.297], [10.303, 10.562, 3.253], [3.774, 2.867, 5.95], [3.895, 10.017, 8.389], [6.392, 0.601, 10.412], [10.86, 1.833, 8.906], [3.328, 7.3, 8.211], [1.816, 7.29, 10.91], [2.103, 2.534, 0.556], [0.349, 7.594, 8.462], [2.434, 2.382, 3.543], [10.543, 8.329, 4.318], [7.397, 5.605, 10.672], [4.668, 3.253, 10.753], [3.451, 0.41, 0.492], [4.696, 4.048, 2.49], [5.959, 0.469, 6.245], [6.377, 2.303, 1.48], [0.053, 1.578, 4.923], [2.448, 10.079, 3.436], [8.703, 2.017, 0.198], [0.176, 4.16, 10.795], [8.878, 1.575, 6.447], [7.308, 4.722, 2.706], [4.767, 7.254, 2.898], [2.914, 0.562, 5.55], [4.27, 5.939, 5.313], [1.935, 4.914, 4.948], [10.75, 9.875, 6.487], [6.765, 3.66, 5.486], [1.889, 4.719, 1.828], [5.342, 2.283, 8.252], [5.259, 8.822, 5.974], [2.144, 8.539, 5.745], [5.478, 10.007, 3.853], [7.715, 9.665, 5.042], [1.433, 5.274, 7.879], [0.947, 10.091, 9.196], [6.445, 8.217, 1.231]], "Si": [[7.287, 1.262, 0.586], [6.164, 10.063, 5.374], [1.0, 3.572, 1.061], [0.055, 6.118, 7.834], [3.484, 1.881, 4.675], [9.456, 2.11, 5.027], [7.922, 9.148, 8.958], [10.248, 8.999, 2.88], [4.908, 7.612, 1.312], [4.241, 2.99, 9.231]]}}, "structure_relaxed_by_dft": {"cubic_cell_side_angstrom": 10.934, "positions_angstrom": {"In": [[2.887, 6.0, 9.785], [3.713, 8.563, 4.249], [5.135, 7.991, 7.843], [1.938, 8.856, 7.799], [7.134, 9.538, 2.759], [9.618, 3.361, 9.617], [9.86, 1.125, 1.867], [3.131, 4.786, 6.697], [6.01, 4.537, 0.868], [6.233, 5.74, 5.521], [1.481, 1.07, 10.065], [6.56, 2.876, 3.523], [4.055, 0.824, 7.287], [9.132, 8.297, 5.976], [2.154, 9.949, 1.449], [8.2, 7.218, 0.65], [7.733, 5.661, 8.554], [1.0, 6.834, 4.875], [4.847, 10.208, 10.315], [7.015, 2.339, 7.076], [3.918, 2.179, 1.664], [0.803, 6.501, 1.64], [0.991, 10.54, 4.861], [10.916, 8.436, 10.337], [3.469, 5.418, 3.34], [10.048, 0.323, 7.798], [8.88, 5.293, 3.874], [0.718, 3.542, 4.044]], "O": [[7.94, 6.724, 5.018], [9.73, 3.744, 5.04], [4.617, 6.243, 0.393], [3.829, 4.466, 8.68], [2.253, 7.141, 3.227], [8.206, 10.511, 8.256], [10.793, 5.639, 3.349], [4.813, 1.64, 3.728], [0.396, 8.658, 1.728], [3.008, 1.895, 8.881], [10.901, 2.938, 2.158], [7.834, 3.537, 8.56], [8.498, 1.835, 3.724], [6.019, 6.104, 7.558], [8.794, 8.373, 2.408], [8.202, 7.878, 7.865], [0.487, 0.184, 0.747], [10.472, 6.498, 6.315], [10.111, 6.696, 0.365], [3.97, 8.823, 0.808], [6.296, 8.864, 9.33], [7.899, 0.117, 1.605], [9.78, 5.329, 8.588], [8.786, 8.853, 10.28], [10.284, 10.551, 3.26], [3.792, 2.891, 5.946], [3.877, 9.97, 8.39], [6.395, 0.589, 10.377], [10.836, 1.843, 8.868], [3.289, 7.248, 8.184], [1.808, 7.3, 10.885], [2.113, 2.515, 0.569], [0.329, 7.583, 8.455], [2.445, 2.402, 3.542], [10.534, 8.306, 4.308], [7.36, 5.588, 10.615], [4.652, 3.222, 10.745], [3.468, 0.401, 0.503], [4.709, 4.033, 2.499], [5.939, 0.464, 6.239], [6.384, 2.302, 1.471], [0.064, 1.583, 4.927], [2.445, 10.052, 3.435], [8.706, 2.017, 0.185], [0.214, 4.149, 10.739], [8.84, 1.568, 6.433], [7.326, 4.746, 2.662], [4.789, 7.217, 2.9], [2.899, 0.586, 5.551], [4.241, 5.982, 5.298], [1.942, 4.907, 4.961], [10.719, 9.854, 6.473], [6.751, 3.697, 5.457], [1.919, 4.728, 1.795], [5.329, 2.26, 8.247], [5.259, 8.791, 5.962], [2.149, 8.532, 5.742], [5.454, 9.983, 3.84], [7.705, 9.652, 5.018], [1.424, 5.255, 7.893], [0.925, 10.077, 9.185], [6.423, 8.195, 1.202]], "Si": [[7.289, 1.258, 0.574], [6.153, 10.041, 5.359], [1.018, 3.573, 1.051], [0.043, 6.102, 7.829], [3.496, 1.898, 4.678], [9.442, 2.117, 5.029], [7.891, 9.105, 8.939], [10.222, 8.988, 2.878], [4.891, 7.575, 1.308], [4.225, 2.968, 9.22]]}}, "run_times": ["r²SCAN response to a field in our DFT code, 4 runs (100 atoms): 25 to 32 s each on one H100."]}